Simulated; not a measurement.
{"formula": "Sr6Rh2Ag", "space_group": "P-31m", "property": "plasma frequency and Fermi velocity", "method": {"name": "r²SCAN", "program": "The DFT code and BoltzTraP2 26.3.1", "known_error": "In our tests on 28 metals, its plasma frequencies missed the measured ones by 13% in the median and were mostly too high, most of all in the magnets Fe and FeSn, at 1.7 and 2.6 times the measured."}, "notes": ["BoltzTraP2 interpolated the bands from 231 irreducible k-points. The sums over the Fermi surface are at 300 K, without spin–orbit coupling. The plasma frequency is Drude's, unscreened. All electrons are taken to have one mean free path λ, which isn't calculated. Correlations that make electrons heavier are left out."], "values": {"plasma_frequency_eV": 2.19, "rms_fermi_velocity_1e5_m_per_s": 3.47, "resistivity_times_mean_free_path_1e-16_ohm_m2": 38.0, "lowest_plasma_frequency_eV": 2.07, "highest_plasma_frequency_eV": 2.25, "resistivity_times_mean_free_path_along_best_axis_1e-16_ohm_m2": 36.8, "resistivity_times_mean_free_path_along_worst_axis_1e-16_ohm_m2": 40.8}, "structure": {"cell": {"a": 7.466, "c": 7.255}, "sites": [["Sr", "6k", 0.3493, 0, 0.2283], ["Rh", "2c", "1/3", "2/3", 0], ["Ag", "1b", 0, 0, 0.5]], "relaxed_in": "r²SCAN", "starting_structure": "a calculated one from the Alexandria database"}, "ground_state": {"method": "r²SCAN", "program": "dft", "energy_above_hull_meV_per_atom": 54, "magnetic_order": "none"}, "notes_on_the_results": {"notes": ["The plasma frequency is 2.25 eV in the ab plane and 2.07 along c, with a root mean square of 2.19. On their own k-mesh, these sums have 0.59 states per eV and atom at the Fermi level.", "The resistivity times λ is 36.8 × 10⁻¹⁶ Ω m² in the ab plane and 40.8 along c, with a harmonic mean of 38.0."]}, "run_times": {"this_property": ["r²SCAN single point with band energies (9 atoms, 150 k-points, bands at 44 k-points): 20 s on 4 vCPUs (AMD EPYC).", "r²SCAN single point with band energies, 4 runs (9 atoms, 150 k-points): from 13 s (bands at 231 k-points) to 41 s (bands at 88 k-points) on 16 vCPUs, summing to 97 s.", "BoltzTraP2, band interpolation and Boltzmann transport, 3 runs (9 atoms, 4 bands): from 2 s (44 irreducible k-points) to 3 s (231 irreducible k-points) on 4 vCPUs (AMD EPYC), summing to 7 s.", "Together these used 28 vCPU-minutes."]}}